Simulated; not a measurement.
{"formula": "Ba7SrTi8O24", "space_group": "I4mm", "property": "Seebeck coefficient against doping and temperature", "of": {"carriers": "holes"}, "method": {"name": "Boltzmann equation at a constant relaxation time, on r²SCAN's bands with spin–orbit coupling", "program": "The DFT code and BoltzTraP2 26.3.1", "known_error": "In our only tests with gaps over 1 eV in r²SCAN, on three oxides and TiCoSb, whose gaps reach 2.2 eV, it fell short of all 14 measured coefficients, typically by a third. Our checks add no k-points between the lines that a note describes, so a value can occasionally be off by several times what they show, above all where many bands cross near an edge, as in a supercell."}, "notes": ["But for a few atoms, the crystal's cell is nearly 8 copies of a smaller one. The smaller cell's bands and phonon branches are folded into this one's zone, so a gap may be direct, or a state or mode lie at Γ, only by that folding.", "Each mass is that of one parabolic band with as many holes and the same conductivity or Seebeck coefficient.", "While one sign of carrier conducts, the coefficient depends on how the relaxation time changes with energy, and not on its length. The second set of values has scattering in proportion to the density of states, which in doped crystals missed measurements by more, nearly always falling short, and sometimes had the wrong sign.", "The highest power factor is sought among the dopings of 10¹⁷ to 10²¹ per cm³ that give the coefficient the carriers' own sign, and leave the Fermi level within 0.5 eV of the gap.", "Doping only moves the Fermi level in the static crystal's bands, which is crude at 10²¹ per cm³. Phonon drag and polarons are left out, and whether the crystal can be so doped or so heated isn't calculated.", "The remaining notes are on the crystal's structure and ground state.", "The gap in r²SCAN is typically 20 to 30% too narrow, by our tests."], "caution": "Some of these results are doubtful; see the notes after them.", "values": {"net_doping_per_cm3": [1e+18, 1e+19, 1e+20, 1e+21], "seebeck_coefficient_microvolt_per_K": {"300 K": [639, 441, 247, 78], "600 K": [714, 516, 319, 129], "900 K": [755, 556, 358, 165]}, "seebeck_coefficient_with_scattering_by_density_of_states_microvolt_per_K": {"300 K": [594, 397, 211, 72], "600 K": [688, 490, 294, 110], "900 K": [725, 527, 329, 132]}, "seebeck_coefficient_by_axis_microvolt_per_K": {"a": {"300 K": [639, 441, 248, 78], "600 K": [713, 515, 318, 127], "900 K": [750, 552, 354, 158]}, "c": {"300 K": [533, 334, 140, null], "600 K": [994, 798, 621, 484], "900 K": [null, null, null, null]}}, "conductivity_over_relaxation_time_1e18_per_ohm_m_s": {"300 K": [0.018, 0.18, 1.7, 16], "600 K": [0.016, 0.16, 1.6, 15], "900 K": [0.015, 0.15, 1.5, 14]}, "conductivity_over_relaxation_time_by_axis_1e18_per_ohm_m_s": {"a": {"300 K": [0.027, 0.27, 2.6, 24], "600 K": [0.024, 0.24, 2.4, 23], "900 K": [0.022, 0.22, 2.2, 20]}, "c": {"300 K": [0.00016, 0.0015, 0.012, null], "600 K": [0.00018, 0.0018, 0.018, 0.31], "900 K": [null, null, null, null]}}, "fermi_level_below_the_valence_band_top_eV": {"300 K": [-0.13, -0.07, 0.0, 0.11], "600 K": [-0.31, -0.19, -0.07, 0.1], "900 K": [-0.51, -0.33, -0.15, 0.06]}, "conductivity_mass_in_electron_masses": {"300 K": [1.6, 1.6, 1.6, 1.8], "600 K": [1.7, 1.7, 1.7, 1.8], "900 K": [1.9, 1.9, 1.9, 2.0]}, "seebeck_mass_in_electron_masses": {"300 K": [3.1, 3.1, 3.1, 2.7], "600 K": [2.8, 2.8, 2.7, 2.5], "900 K": [2.5, 2.5, 2.5, 2.3]}, "highest_power_factor_over_relaxation_time_1e10_W_per_m_K2_s": {"300 K": 13, "600 K": 27, "900 K": 38}, "doping_at_that_power_factor_per_cm3": {"300 K": 3e+20, "600 K": 6e+20, "900 K": 9e+20}, "seebeck_coefficient_at_that_power_factor_microvolt_per_K": {"300 K": 154, "600 K": 165, "900 K": 174}, "gap_of_these_bands_eV": 2.24}, "structure": {"cell": {"a": 7.928, "c": 16.353}, "sites": [["Ba", "2a", 0, 0, 0], ["Ba", "2a", 0, 0, 0.2486], ["Ba", "2a", 0, 0, 0.4981], ["Ba", "4b", 0, 0.5, 0.2488], ["Ba", "4b", 0, 0.5, 0.499], ["Sr", "2a", 0, 0, 0.7528], ["Ti", "8c", 0.2482, 0.2482, 0.6292], ["Ti", "8c", 0.2489, 0.2489, 0.8774], ["O", "8c", 0.2455, 0.2455, 0.7406], ["O", "8c", 0.2494, 0.2494, 0.9894], ["O", "8d", 0.2466, 0, 0.8671], ["O", "8d", 0.2481, 0, 0.6189], ["O", "8d", 0.251, 0, 0.1201], ["O", "8d", 0.2511, 0, 0.3679]], "relaxed_in": "r²SCAN", "starting_structure": "an ordered model of a disordered alloy, made by putting other elements into a structure from the Materials Project or the Crystallography Open Database and relaxing it with the learned potential PET-OMat"}, "ground_state": {"method": "r²SCAN", "program": "dft", "energy_above_hull_meV_per_atom": 4, "magnetic_order": "none"}, "notes_on_the_results": {"notes": ["The bands have a gap of 2.24 eV, against a gap of 2.24 eV without spin–orbit coupling.", "Within 0.3 eV of their top, the valence bands have maxima at Γ (one valley) and at the zone-boundary point k = (0, 0, 1) (one valley, 0.03 eV lower). Here k is in the reciprocal axes of the conventional cell. Valleys with a barrier of under 15 meV between them count as one. Where two bands cross, the interpolation can make the crossing look like a valley.", "The sums count the calculated bands' states within 1.2 eV of the band edges, with BoltzTraP2's limit on the Fermi function's argument (fd._FD_XMAX) set to 60. For the second set, our script finds the mean squared velocity at each energy in bins of 0.005 meV, on up to eight randomly shifted k-meshes.", "BoltzTraP2 interpolated the bands from 136 k-points that symmetry leaves distinct, and misses further points near the edges by about 1 meV. The crystal's lattice planes lie up to 8.2 Å apart, so each k-point near a band edge was put on a line of 12 across the zone, at right angles to those planes. As a check, the sums were repeated with lines of half as many, and with a Fourier series that is smoother from one line to the next, each time with other random shifts. That changes the given tables of Seebeck coefficients and conductivities by 4% or less, with a coefficient's size taken as at least 86 μV/K and at most 500. Any that it changes by over 5%, or doesn't give, is null, as is an axis's coefficient wherever its conductivity is. So is any mass or power factor that rests on one, or itself changes by over 10%, or whose best doping isn't settled.", "The values without an axis are for grains of all orientations side by side. It can conduct under 5% as well along c as it does at best, so the coefficient there is of little use."]}, "run_times": {"this_property": ["r²SCAN+SOC single point with band energies, 4 runs (40 atoms, 16 k-points): from 52 s (bands at 12 k-points) to 4.9 min (bands at 53 k-points) on 16 vCPUs, summing to 9.5 min.", "BoltzTraP2, band interpolation and Boltzmann transport, 3 runs (40 atoms, 60 bands): from 47 s (100 irreducible k-points) to 61 s (136 irreducible k-points) on 4 vCPUs (Intel Xeon), summing to 2.7 min.", "BoltzTraP2, band interpolation and search for valleys (40 atoms, 60 bands, 89 irreducible k-points): 2 s on 4 vCPUs (AMD EPYC).", "Together these used 2.7 vCPU-hours."]}}